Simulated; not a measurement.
{"formula": "ScTa3Ru4", "space_group": "Pmmm", "property": "magnetic moments under pressure", "method": {"name": "r²SCAN, from cells of slightly less and more volume with the shape and atoms relaxed, at 0 K", "program": "dft", "known_error": "In our tests of r²SCAN on three strongly magnetic metals, the net moment's fall with pressure was within 12% of the measured one in two of them, but three times too small in YFe₂, and in 29 crystals whose d ln m/d ln V was 1 or more, another meta-GGA found no magnetic order in half, and typically differed by a factor of two in the rest."}, "notes": ["The values leave out spin–orbit coupling.", "The remaining notes are on the crystal's structure and ground state.", "The magnetic orders were compared without spin–orbit coupling, which is strong on Ru, and can change which is lowest."], "caution": "Some of these results are doubtful; see the notes after them.", "structure": {"cell": {"a": 3.143, "b": 4.497, "c": 8.954}, "sites": [["Sc", "1a", 0, 0, 0], ["Ta", "1c", 0, 0, 0.5], ["Ta", "2r", 0, 0.5, 0.2487], ["Ru", "1f", 0.5, 0.5, 0], ["Ru", "1h", 0.5, 0.5, 0.5], ["Ru", "2s", 0.5, 0, 0.257]], "relaxed_in": "r²SCAN", "starting_structure": "a calculated one from the Alexandria database"}, "values": {"log_moment_slope_with_log_volume": 9.35, "hydrostatic_bulk_modulus_GPa": 230}, "ground_state": {"method": "r²SCAN", "program": "dft", "energy_above_hull_meV_per_atom": 47, "magnetic_order": "ferromagnetic", "kind_of_order_is_decided_in_this_method": false}, "notes_on_the_results": {"notes": ["With 2% less and more volume (steps of 0.02 in ln V), and the shape and atoms relaxed, in the same magnetic order, the pressure changes by +4.81 and −4.40 GPa, which is a bulk modulus of 230 GPa. Each 1% of volume changes a by 0.27%, b by 0.37% and c by 0.36%.", "The integral of the spin density's size, which is 0.13 μB per atom, changes by −20.35% when squeezed and by +17.04% when stretched, so d ln m/d ln V is 9.35. The net moment changes by −0.124 and +0.099 μB per formula unit.", "Its elastic constants didn't settle whether the structure is mechanically stable, and these results are for it with its symmetry kept.", "The remaining notes are on the crystal's structure and ground state.", "The magnetic order is undecided, since the lowest states are too close to rank with confidence. DFT often gives a metal weak moments that the real one lacks, so this one's may not be real."]}, "run_times": {"this_property": ["r²SCAN relaxation in a fixed cell, 8 runs (8 atoms, 704 k-points, spin-polarised): from 21 s (1 step) to 41 s (4 steps) on 16 vCPUs (AMD EPYC), summing to 4.2 min."]}}